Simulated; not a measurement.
{"material": "amorphous Si₉₂Al₈ oxide", "family": "silicate glasses and oxynitrides", "design": {"base": "Si", "second": "Al", "second_percent": 8, "third": null, "third_percent": 0, "fourth": null, "fourth_percent": 0, "nitrogen": 0}, "nominal_atomic_percent": {"Al": 2.7, "O": 66.22, "Si": 31.08}, "method": "One cell of this glass, which learned potentials quenched from the melt and DFT then relaxed. One cell's values scatter about the glass's. Springs kept the hot anions from pairing. So fast a quench leaves more disorder than a real glass has, and the composition may really crystallise or unmix. VASP then calculated the cells in r²SCAN+rVV10 at one k-point, without spin. A cell counts as relaxed if no force is over 0.15 eV/Å. A learned potential proposes how the ions follow a strain or a field, and directions in which it slides are pinned. That can leave one cell's modulus a fifth too high. The moduli are Voigt's averages, an upper bound. Neighbours are counted within 1.32 times the cation's usual distance to its three nearest anions, and their means are over the cations. The mean bond length averages each kind of bond's median. The formation energy is from the elements' crystals and molecules, whose runs had their own cutoff and k-meshes, with no correction. The electrons' responses are plain r²SCAN's. The spectrum is of independent electrons on a finer mesh, with the empty bands raised by HSE06's shift. Tauc's line is fitted where α is 30,000 to 200,000 per cm, and no gap is given where it ends well below the cells' lowest transitions. The index is at 633 nm, from ε∞ in a finite field, with that spectrum's dispersion.", "check_against_measurements": {"summary": "Against measurements on dense films and bulk glasses of oxides and oxynitrides, this method's mean error, and its root-mean-square error in a change, were: density 1% low and 5% (45 cases); Young's modulus 18% low and 21% (29 cases); index 1% high and 3% (34 cases); dielectric constant κ 3% low and 37% (76 cases); Tauc gap 13% low and 23% (31 cases, and 1 with no value). Over amorphous materials of all sorts, they were 1% high and 2% for 50 bond lengths, and 1% high and 13% for 53 coordination numbers. No formation energy or thermal conductivity was compared.", "properties": {"density": {"bar": "met", "least_change_taken_as_resolved": "12%"}, "Young's modulus": {"bar": "missed, with an error in a change of 21% (23% among films), against a bar of 11% and 64% for predicting no change", "least_change_taken_as_resolved": "26%"}, "refractive index": {"bar": "missed, with an error in a change of 4.1% among films, against a bar of 3.5% and 19% for predicting no change", "least_change_taken_as_resolved": "7%"}, "dielectric constant κ": {"bar": "missed, with an error in a change of 37% (45% among films), against a bar of 15% and 90% for predicting no change", "least_change_taken_as_resolved": "45%"}, "Tauc gap": {"bar": "missed, with an error in a change of 23%, against a bar of 9% and 39% for predicting no change", "least_change_taken_as_resolved": "26%"}, "mean bond length": {"bar": "missed, with an error in a change of 2.7% among films, against a bar of 2% and 22% for predicting no change", "least_change_taken_as_resolved": "4%"}, "mean coordination number": {"bar": "missed, with an error in a change of 13% (15% among films), against a bar of 10% and 69% for predicting no change", "least_change_taken_as_resolved": "17%"}}}, "atoms_in_the_cell": {"Al": 2, "O": 67, "Si": 32}, "density_g_per_cm3": 2.115, "youngs_modulus_gpa": 70.907, "mean_coordination": 4.029, "mean_bond_length_angstrom": 1.63, "formation_energy_ev_per_atom": -2.955, "static_dielectric_constant": 3.79, "refractive_index": 1.442, "tauc_gap_ev": 7.667, "bulk_modulus_gpa": 43.314, "shear_modulus_gpa": 28.891, "electronic_dielectric_constant": 2.06, "hse06_gap_between_levels_at_gamma_ev": 7.062, "failures": [], "structure_from_the_learned_potential": {"cubic_cell_side_angstrom": 11.691, "positions_angstrom": {"Al": [[9.055, 9.46, 1.911], [9.509, 5.783, 4.443]], "O": [[0.637, 0.864, 8.574], [9.656, 4.595, 10.377], [9.185, 4.017, 7.717], [11.087, 6.798, 4.476], [8.188, 8.473, 0.771], [0.881, 7.318, 6.328], [7.53, 3.537, 0.974], [1.923, 9.181, 8.032], [7.563, 1.422, 3.462], [6.559, 5.51, 2.375], [4.02, 1.364, 5.746], [2.141, 6.405, 11.269], [0.396, 9.477, 4.361], [5.408, 9.806, 0.18], [1.983, 5.903, 2.054], [6.32, 7.294, 9.435], [7.726, 8.337, 7.351], [3.467, 8.781, 10.222], [10.636, 2.113, 6.519], [6.126, 3.505, 3.92], [3.504, 7.469, 6.593], [9.977, 8.789, 5.81], [1.599, 0.108, 5.158], [11.647, 3.252, 8.527], [1.032, 10.442, 0.875], [4.215, 5.714, 9.732], [3.231, 7.369, 3.93], [8.956, 4.769, 3.168], [4.976, 7.249, 0.025], [2.802, 9.55, 5.362], [2.212, 11.003, 9.955], [3.167, 8.94, 1.133], [8.364, 6.853, 5.19], [2.05, 6.812, 8.677], [2.849, 0.084, 7.538], [11.113, 5.729, 8.615], [5.211, 0.259, 10.54], [1.084, 4.901, 6.85], [5.231, 8.772, 4.993], [7.635, 9.528, 5.114], [8.533, 3.184, 5.26], [8.485, 8.769, 9.808], [2.405, 10.623, 3.046], [3.204, 1.699, 9.58], [10.312, 9.544, 0.228], [8.336, 10.94, 2.282], [10.128, 7.163, 10.936], [5.015, 3.708, 1.342], [1.578, 5.374, 4.504], [6.36, 5.137, 11.063], [9.955, 8.672, 3.123], [0.489, 7.847, 1.094], [3.565, 11.53, 0.9], [6.551, 1.812, 5.907], [6.142, 0.425, 1.361], [8.871, 5.767, 0.888], [6.033, 10.978, 3.694], [8.566, 6.307, 8.688], [1.842, 4.517, 9.476], [0.761, 8.932, 10.404], [5.578, 2.756, 10.584], [11.539, 5.368, 0.496], [5.383, 1.396, 8.167], [4.032, 4.97, 3.422], [10.563, 4.765, 5.572], [5.705, 11.066, 6.323], [1.583, 2.196, 6.593]], "Si": [[1.102, 6.368, 0.812], [0.252, 9.188, 0.221], [4.848, 1.584, 9.697], [2.63, 5.871, 9.841], [7.994, 4.868, 1.886], [0.657, 4.692, 8.381], [7.047, 0.089, 2.688], [5.105, 11.391, 0.353], [2.209, 0.554, 8.952], [0.248, 2.049, 7.517], [5.38, 0.958, 6.588], [9.186, 8.445, 11.223], [5.401, 4.421, 2.782], [2.097, 9.43, 9.624], [6.115, 3.703, 0.118], [2.548, 10.413, 1.481], [0.491, 5.842, 5.618], [1.741, 10.347, 4.472], [4.266, 8.682, 11.65], [7.765, 7.687, 8.812], [9.617, 5.117, 8.834], [3.737, 8.249, 5.185], [2.709, 5.897, 3.485], [2.526, 0.939, 6.193], [2.08, 7.71, 7.351], [5.507, 6.355, 10.473], [10.074, 5.654, 11.54], [8.406, 8.318, 5.872], [9.732, 3.458, 6.295], [6.137, 10.116, 5.062], [7.194, 2.499, 4.607], [10.823, 8.486, 4.455]]}}, "structure_relaxed_by_dft": {"cubic_cell_side_angstrom": 11.67, "positions_angstrom": {"Al": [[9.031, 9.435, 1.897], [9.503, 5.773, 4.429]], "O": [[0.632, 0.857, 8.565], [9.63, 4.585, 10.354], [9.169, 4.019, 7.694], [11.069, 6.784, 4.459], [8.16, 8.44, 0.767], [0.874, 7.298, 6.319], [7.528, 3.522, 0.974], [1.913, 9.162, 8.023], [7.565, 1.427, 3.442], [6.554, 5.503, 2.369], [4.016, 1.346, 5.728], [2.132, 6.415, 11.248], [0.406, 9.451, 4.35], [5.403, 9.79, 0.19], [1.976, 5.887, 2.051], [6.297, 7.296, 9.42], [7.698, 8.332, 7.323], [3.472, 8.761, 10.203], [10.622, 2.107, 6.501], [6.112, 3.497, 3.914], [3.501, 7.452, 6.585], [9.967, 8.769, 5.806], [1.576, 0.109, 5.167], [11.612, 3.247, 8.516], [1.018, 10.431, 0.892], [4.21, 5.691, 9.725], [3.201, 7.363, 3.927], [8.952, 4.75, 3.163], [4.965, 7.226, 0.04], [2.805, 9.542, 5.367], [2.213, 10.983, 9.952], [3.153, 8.926, 1.133], [8.357, 6.835, 5.179], [2.047, 6.787, 8.661], [2.846, 0.078, 7.534], [11.092, 5.729, 8.599], [5.193, 0.257, 10.511], [1.088, 4.881, 6.845], [5.227, 8.751, 4.964], [7.633, 9.514, 5.079], [8.52, 3.189, 5.245], [8.47, 8.766, 9.78], [2.417, 10.613, 3.053], [3.193, 1.709, 9.566], [10.282, 9.525, 0.237], [8.31, 10.918, 2.248], [10.109, 7.151, 10.906], [5.011, 3.705, 1.332], [1.573, 5.344, 4.495], [6.369, 5.13, 11.039], [9.931, 8.657, 3.115], [0.477, 7.835, 1.109], [3.556, 11.517, 0.896], [6.551, 1.794, 5.888], [6.127, 0.451, 1.348], [8.857, 5.76, 0.887], [6.018, 10.972, 3.679], [8.538, 6.306, 8.668], [1.832, 4.499, 9.478], [0.759, 8.914, 10.397], [5.576, 2.751, 10.559], [11.521, 5.354, 0.49], [5.37, 1.391, 8.144], [4.029, 4.97, 3.418], [10.556, 4.759, 5.562], [5.705, 11.03, 6.314], [1.594, 2.2, 6.603]], "Si": [[1.097, 6.359, 0.813], [0.244, 9.175, 0.233], [4.837, 1.585, 9.673], [2.625, 5.854, 9.831], [7.987, 4.853, 1.883], [0.655, 4.684, 8.375], [7.034, 0.1, 2.669], [5.096, 11.377, 0.349], [2.204, 0.554, 8.948], [0.246, 2.043, 7.51], [5.377, 0.945, 6.571], [9.159, 8.428, 11.197], [5.392, 4.415, 2.776], [2.096, 9.411, 9.613], [6.116, 3.695, 0.111], [2.539, 10.403, 1.486], [0.489, 5.818, 5.61], [1.741, 10.333, 4.473], [4.262, 8.664, 11.639], [7.738, 7.688, 8.788], [9.592, 5.119, 8.815], [3.731, 8.235, 5.178], [2.699, 5.883, 3.481], [2.523, 0.935, 6.188], [2.074, 7.692, 7.34], [5.5, 6.344, 10.458], [10.056, 5.643, 11.517], [8.392, 8.306, 5.853], [9.72, 3.452, 6.278], [6.13, 10.097, 5.038], [7.187, 2.494, 4.593], [10.807, 8.469, 4.443]]}}, "run_times": ["melt and quench on the learned potential PET-MAD-S 1.6 (with VASP's single points, to correct its pressure), 6 runs (98 to 101 atoms): 4,566 to 6,691 s each on 4 vCPUs (AMD EPYC).", "r²SCAN+rVV10 relaxation in VASP, 6 runs (98 to 101 atoms): 237 to 413 s each on 16 vCPUs (AMD EPYC, Intel Xeon).", "r²SCAN response to a field in VASP, 4 runs (98 to 101 atoms): 972 to 2,317 s each on 16 vCPUs (AMD EPYC).", "r²SCAN response to a field in VASP (again, by damped steps, as the Born charges had missed their sum rule), 4 runs (98 to 101 atoms): 1,485 to 3,186 s each on 16 vCPUs (AMD EPYC).", "r²SCAN+rVV10 force constants in VASP, 4 runs (98 to 101 atoms): 339 to 681 s each on 16 vCPUs (AMD EPYC, Intel Xeon).", "r²SCAN+rVV10 elastic constants in VASP, 6 runs (98 to 101 atoms): 630 to 1,342 s each on 16 vCPUs (AMD EPYC, Intel Xeon).", "HSE06 levels in VASP, 4 runs (98 to 101 atoms): 115 to 207 s each on 16 vCPUs (AMD EPYC).", "r²SCAN optical spectrum in VASP, 4 runs (98 to 101 atoms): 418 to 1,076 s each on 16 vCPUs (AMD EPYC)."]}